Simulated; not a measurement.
{"formula": "Mo2CrRh9", "space_group": "P4/mmm", "property": "relaxed structure and formation energy", "method": {"name": "r²SCAN", "program": "dft", "known_error": "On magnetic metals in our tests, it missed measured formation enthalpies by 0.08 eV per atom and volumes by 2% on average. Its competing phases and elements may have used any of our builds. Put on one zero, their energies agreed within 0.13 meV per atom in nine of ten, but about one magnetic run in fifty ended in another state."}, "notes": ["A learned potential took the relaxation's first steps, and DFT finished it. No distortion of lower symmetry was looked for, except any that an order of spins or orbitals brings, so the crystal may be unstable against one.", "The hull is built from a list of measured and predicted phases of these elements, in the same method. Most of those were relaxed by a learned potential and then loosely by DFT, which in a few left the potential's cell as it was.", "In our tests the cohesive energies of 22 transition metals missed by 0.4 eV per atom on average, and a compound carries its elements' errors in proportion.", "The states at the Fermi level are averaged over about 0.1 eV.", "A label such as Rh1 counts that element's sites, in the structure's order.", "The formation energy is relative to bcc Mo, antiferromagnetic bcc Cr and fcc Rh.", "Our list of phases has no other structure of this formula, so none was compared.", "r²SCAN puts the magnetic metals Cr, Fe and Co too low in energy beside many of their compounds, so one that has been made can seem unstable, most of all where that element is among its competing phases. In our tests, the formation energies of CoSb, Co₂P, Zr₂Co, HfCo₂, FeGe, FeSi and Cr₃Si lay about 0.1 to 0.2 eV per atom above measured ones, but those of Pt's alloys with Cr or Fe (CrPt₃, FePt, FePt₃ and Fe₃Pt) lay about as far below.", "r²SCAN can give a metal moments that are too large, or that the real one lacks, and can choose the wrong order."], "caution": "Some of these results are doubtful; see the notes after them.", "structure": {"cell": {"a": 3.823, "c": 11.44}, "sites": [["Mo", "2g", 0, 0, 0.328], ["Cr", "1a", 0, 0, 0], ["Rh", "1c", 0.5, 0.5, 0], ["Rh", "2e", 0, 0.5, 0.5], ["Rh", "2h", 0.5, 0.5, 0.3344], ["Rh", "4i", 0, 0.5, 0.1692]], "relaxed_in": "r²SCAN", "before_relaxation": {"source": "a calculated one from the Alexandria database", "space_group": "P4/mmm", "cell": {"a": 3.851, "c": 11.541}, "sites": [["Mo", "2g", 0, 0, 0.3284], ["Cr", "1a", 0, 0, 0], ["Rh", "1c", 0.5, 0.5, 0], ["Rh", "2e", 0, 0.5, 0.5], ["Rh", "2h", 0.5, 0.5, 0.3339], ["Rh", "4i", 0, 0.5, 0.1667]]}}, "values": {"formation_energy_eV_per_atom": -0.203, "energy_above_hull_meV_per_atom": 23, "cohesive_energy_eV_per_atom": 5.51, "band_gap_eV": 0.0, "states_at_fermi_level_per_eV_per_atom": 0.74, "unenhanced_sommerfeld_coefficient_mJ_per_K2_per_mol_of_atoms": 1.74, "density_g_per_cm3": 11.62, "volume_Å3_per_atom": 13.94, "magnetic_order": "ferromagnetic", "kind_of_order_is_decided_in_this_method": false, "net_moment_μB_per_formula_unit": 2.67, "dimensions_of_bonding": 3, "is_polar": false, "nearest_neighbours_Å": {"Mo–Rh": 2.64, "Rh–Rh": 2.69, "Cr–Rh": 2.7}, "neighbours": {"Mo": "12 Rh (4 at 2.64, 4 at 2.70 and 4 at 2.74 Å) [cuboctahedron]", "Cr": "12 Rh (4 at 2.70 and 8 at 2.72 Å) [cuboctahedron]", "Rh1": "4 Cr at 2.70 Å and 8 Rh at 2.72 Å [cuboctahedron]", "Rh2": "8 Rh (4 at 2.69 and 4 at 2.70 Å) and 4 Mo at 2.74 Å [cuboctahedron]", "Rh3": "8 Rh at 2.69 Å and 4 Mo at 2.70 Å [cuboctahedron]", "Rh4": "2 Mo at 2.64 Å, 8 Rh (2 at 2.69, 4 at 2.70 and 2 at 2.72 Å) and 2 Cr at 2.72 Å [cuboctahedron]"}, "shortest_distances_of_other_pairs_Å": {"Mo–Cr": 3.75, "Mo–Mo": 3.82, "Cr–Cr": 3.82}, "lowest_mixture_of_other_formulas": [{"formula": "MoRh3", "space_group": "P6_3/mmc", "share_of_atoms": 0.667, "formation_energy_eV_per_atom": -0.262, "structure_is_from": "the Materials Project"}, {"formula": "CrRh3", "space_group": "Pm-3m", "share_of_atoms": 0.333, "formation_energy_eV_per_atom": -0.155, "structure_is_from": "the Materials Project"}], "energy_above_that_mixture_meV_per_atom": 23}, "notes_on_the_results": {"notes": ["The magnetic order is undecided, since the lowest states are too close to rank with confidence."]}, "run_times": {"relaxation_and_ground_state": ["The learned potential PET-OMat, first guess at the structure, which DFT may not use (12 atoms): 11 s on 4 vCPUs (Intel Xeon).", "r²SCAN single point, 3 runs (12 atoms, spin-polarised): from 18 s (50 k-points) to 51 s (256 k-points, light settings) on 4 vCPUs (Intel Xeon), summing to 1.9 min.", "r²SCAN single point, 9 runs (spin-polarised): from 17 s (24 atoms, 128 k-points, light settings) to 61 s (24 atoms, 324 k-points) on 16 vCPUs (Intel Xeon), summing to 4.5 min.", "r²SCAN relaxation, 3 runs (spin-polarised): from 27 s (12 atoms, 648 k-points, 4 steps) to 96 s (24 atoms, 324 k-points, 4 steps) on 16 vCPUs (Intel Xeon), summing to 2.6 min.", "r²SCAN single point with band energies (12 atoms, 648 k-points, bands at 126 k-points, spin-polarised): 36 s on 16 vCPUs (Intel Xeon).", "Together these used 2.2 vCPU-hours."]}}